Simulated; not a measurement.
{"formula": "Zn2FeWO6", "space_group": "P2_1/c", "property": "Bader charges", "method": {"name": "r²SCAN+U (U = 2.5 eV on Fe and 3 eV on W), with Bader's analysis of the density", "program": "our DFT code", "known_error": "In our tests on over 100 crystals, our DFT code's and VASP's mean charges of an element differed by 0.01 e in the median, and by about 0.3 e at most, in perchlorates, where our DFT code's match a calculation with all the electrons."}, "notes": ["A Bader charge is not an oxidation state: in a salt it's usually smaller, and in an alloy it also counts how the atoms share the space.", "Our own script averages the atoms' charges, and gives any maximum of the density on a bond between two like atoms of a non-metal or metalloid to those atoms.", "The values leave out spin–orbit coupling.", "The remaining notes are on the crystal's structure and ground state.", "In our tests on oxides, the gap in r²SCAN with a U missed measured ones by 0.5 eV on average, and was about as often too wide as too narrow.", "r²SCAN+U can choose the wrong magnetic order, or give one to a crystal that really has none."], "values": {"mean_charges_e": {"Zn": 1.38, "Fe": 1.51, "W": 3.21, "O": -1.25}, "mean_basin_volumes_Å3": {"Zn": 9.3, "Fe": 9.7, "W": 8.4, "O": 11.6}}, "structure": {"cell": {"a": 5.209, "b": 5.183, "c": 9.288, "beta": 122.33}, "sites": [["Zn", "4e", 0.2231, 0.0236, 0.7385], ["Fe", "2a", 0, 0, 0], ["W", "2d", 0.5, 0, 0.5], ["O", "4e", 0.1573, 0.1028, 0.2737], ["O", "4e", 0.2295, 0.6685, 0.0505], ["O", "4e", 0.4419, 0.1913, 0.0884]], "relaxed_in": "r²SCAN+U (U = 2.5 eV on Fe and 3 eV on W)", "starting_structure": "a calculated one from the Alexandria database"}, "ground_state": {"method": "r²SCAN+U", "program": "our DFT code", "energy_above_hull_meV_per_atom": 85, "magnetic_order": "antiferromagnetic"}, "notes_on_the_results": {"notes": ["The remaining notes are on the crystal's structure and ground state.", "Another structure of this formula, one from the Materials Project in space group P1, lies 21 meV per atom below the crystal."]}, "run_times": {"this_property": ["Our DFT code, r²SCAN+U single point with Bader charges (40 atoms, 96 k-points, spin-polarised): 89 s on 16 vCPUs (Intel Xeon)."]}}